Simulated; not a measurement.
{"formula": "CuNb2O6", "space_group": "P2_1/c", "property": "surface energy and band edges", "of": {"face": "(0 1 0)", "termination": "half a plane of Cu, with O at 1.14 Å, O at 1.42 Å, Nb at 2.31 Å, O at 3.52 Å, O at 3.65 Å, Nb at 4.86 Å, O at 5.75 Å, O at 6.03 Å and Cu at 7.14 Å beneath it as cut"}, "method": {"name": "r²SCAN on a slab, with HSE06 for the band edges that are marked so", "program": "dft", "known_error": "Magnets with a gap are untested, and on ten faces of other crystals ionisation energies were on average 0.8 eV too low in r²SCAN and 0.4 eV off in HSE06, and up to 1.7 and 1.1 too low."}, "notes": ["The slab was started in the crystal's magnetic order, and no other was tried at the face.", "The moments are sizes, for each element's outermost atoms, however deep those lie. Each is within a sphere whose radius is about 0.4 of its atom's shortest bond, so a change in that bond at the face changes the value by that alone.", "The cut leaves half of one plane on each side, and a face that ends in a whole plane can have very different values.", "The cut breaks 20.8 Cu–O (1.95 to 2.36 Å) bonds per nm², for the two new faces together.", "The slab's atoms weren't shaken in DFT, so any distortion that orders the orbitals at the face may have been missed. In our tests with a U on six faces whose ions have a choice of orbitals, shaking lowered two surface energies, by 12 and 23%.", "The slab is bare and stoichiometric. A learned potential (PET-OMat) chose its cut and starting positions, from which r²SCAN relaxed it, with its middle held. A reconstruction may have been missed.", "The remaining notes are on the crystal's structure and ground state.", "r²SCAN can choose the wrong magnetic order, or give one to a crystal that really has none."], "caution": "Some of these results are doubtful; see the notes after them.", "structure": {"cell": {"a": 4.999, "b": 14.221, "c": 5.786, "beta": 92.35}, "sites": [["Cu", "4e", 0.2497, 0.0023, 0.1537], ["Nb", "4e", 0.2372, 0.6584, 0.2084], ["Nb", "4e", 0.2707, 0.1623, 0.6517], ["O", "4e", 0.0511, 0.5987, 0.9321], ["O", "4e", 0.073, 0.5773, 0.4068], ["O", "4e", 0.0978, 0.246, 0.3452], ["O", "4e", 0.4012, 0.7449, 0.9133], ["O", "4e", 0.4443, 0.0789, 0.8397], ["O", "4e", 0.4363, 0.0967, 0.3562]], "relaxed_in": "r²SCAN", "starting_structure": "a measured one from the Crystallography Open Database", "slab": {"atoms": 144, "thickness_A": 28.4, "surface_cell": {"a": 5.79, "b": 10.0, "gamma": 92.3}}}, "values": {"surface_energy_J_per_m2": 0.86, "ionisation_energy_eV": 6.82, "electron_affinity_eV": 5.56, "ionisation_energy_hse06_eV": 8.05, "electron_affinity_hse06_eV": 4.38, "gap_at_face_eV": 1.27, "tensile_surface_stress_averaged_over_directions_N_per_m": -1.9, "outer_atoms_move_out_from_slab_middle_A": {"Cu": -0.86}, "moment_within_spheres_of_topmost_atoms_μB": {"Cu": 0.62}, "their_moment_within_spheres_in_the_crystal_μB": {"Cu": 0.69}}, "ground_state": {"method": "r²SCAN", "program": "dft", "energy_above_hull_meV_per_atom": 2, "magnetic_order": "antiferromagnetic"}, "notes_on_the_results": {"notes": ["Relaxing forms new Cu–O bonds of 2.07 Å in place of severed ones.", "It moves Cu atoms by up to 1.1 Å, so the values are of a face that has rearranged, and may no longer end as it was cut.", "Another cut of this face gives 1.02 J/m².", "The remaining notes are on the crystal's structure and ground state.", "Without a U, the gap in r²SCAN of a compound with moments on an open d shell can be several times too narrow."]}, "run_times": {"this_property": ["The learned potential PET-OMat, first guess at the structure, which DFT may not use (72 atoms): 15 s on 4 vCPUs (AMD EPYC).", "The learned potential PET-OMat, screening and relaxations of candidate slabs, 5 runs: from 9 s (at most 96 atoms) to 9.9 min (at most 200 atoms, 4 faces) on 16 vCPUs, summing to 23 min.", "r²SCAN relaxation in a fixed cell, 10 runs (spin-polarised, cell with vacuum): from 1.7 min (72 atoms, 6 k-points, 9 steps) to 13 min (216 atoms, 6 k-points, 9 steps) on 16 vCPUs (AMD EPYC), summing to 57 min.", "r²SCAN single point, 19 runs (spin-polarised): from 26 s (72 atoms, 6 k-points, cell with vacuum) to 6.3 min (216 atoms, 6 k-points, cell with vacuum) on 16 vCPUs (AMD EPYC), summing to 44 min.", "r²SCAN single point with band energies, 6 runs (spin-polarised): from 20 s (72 atoms, 12 k-points, bands at 1 k-point) to 12 min (216 atoms, 6 k-points, bands at 14 k-points, cell with vacuum) on 16 vCPUs (AMD EPYC), summing to 44 min.", "HSE06 single point with band energies (72 atoms, 6 k-points, bands at 2 k-points, spin-polarised): 86 s on 32 vCPUs (AMD EPYC).", "HSE06 single point, 3 runs (spin-polarised, cell with vacuum): from 5.8 min (72 atoms, 6 k-points) to 26 min (144 atoms, 4 k-points) on 16 vCPUs (AMD EPYC), summing to 40 min.", "HSE06 single point, 2 runs (144 atoms, 4 k-points, spin-polarised, cell with vacuum): 9.7 to 21 min each on 32 vCPUs.", "Together these used 72 vCPU-hours.", "These runs were for 5 cuts of its faces together."]}}